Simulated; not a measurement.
{"formula": "BaSb2F8", "space_group": "C2/m", "property": "Mössbauer parameters", "of": {"nucleus": "121Sb"}, "method": {"name": "r²SCAN+rVV10", "program": "dft", "known_error": "In our tests its isomer shifts missed 16 measured ones by 0.5 mm/s on average, and its quadrupole couplings missed 83 measured ones of various elements, three of them Sb's, by 10% in the median."}, "notes": ["The parameters are for atoms at rest. Velocities are for the γ ray of 37.13 keV. The coupling is eQVzz, for the ground level's tabulated quadrupole moment Q of −543 mb (Stone, IAEA, INDC(NDS)-0833, 2021).", "The isomer shift is against InSb, from the density at the nucleus by a straight line that is fitted to the measured shifts of 16 sites. In our tests that line put InSb itself at +0.47 mm/s, and not at zero. How well it ranks similar crystals hasn't been tested.", "Spin–orbit coupling is left out, which can move the gradients at and beside Sb. In our tests it moved some heavy elements' by next to nothing, and Bi's in Bi₂Se₃ by over half.", "The remaining notes are on the crystal's structure and ground state.", "The gap of a halide in r²SCAN+rVV10 is typically 25 to 35% too narrow, by our tests."], "caution": "The crystal's structure or ground state is in some doubt; see the notes after the results.", "structure": {"cell": {"a": 11.648, "b": 6.778, "c": 4.366, "beta": 100.46}, "sites": [["Ba", "2a", 0, 0, 0], ["Sb", "4i", 0.3399, 0, 0.518], ["F", "4i", 0.2313, 0, 1.1137], ["F", "4i", 0.4524, 0, 0.2225], ["F", "8j", 0.1234, 0.1975, 0.5347]], "relaxed_in": "r²SCAN+rVV10", "starting_structure": "a calculated one from the Alexandria database"}, "values": {"sites": {"Sb": {"isomer_shift_mm_per_s": -7.39, "quadrupole_coupling_mm_per_s": 13.25, "Vzz_1e21_V_per_m2": -30.2, "asymmetry": 0.29, "Vzz_axis": "at 48° to its shortest bond (to F)"}}}, "ground_state": {"method": "r²SCAN+rVV10", "program": "dft", "energy_above_hull_meV_per_atom": 43, "magnetic_order": "none"}, "notes_on_the_results": {"notes": ["By Löwdin's projections, Sb's valence shell holds 1.77 s and 1.50 p electrons, of which the p orbital along the axis of Vzz holds 0.64 electrons, and the two across it 0.43 each on average. These counts move charge from anions to cations, so they compare only between sites with like neighbours, and to about 0.03 electron. In our tests such counts followed large changes of a gradient, but not always those of about 10%. In a few test crystals an s electron was worth about −19 mm/s of shift, and a p electron +1.", "The remaining notes are on the crystal's structure and ground state.", "The crystal's relaxation moved far from the starting structure.", "The crystal's strongest bonds, judged by their lengths, formed layers before its relaxation, and now form a three-dimensional network."]}, "run_times": {"this_property": ["r²SCAN+rVV10 single point with electric field gradients (11 atoms, 243 k-points): 8 s on 16 vCPUs (AMD EPYC).", "r²SCAN+rVV10 single point (11 atoms, 243 k-points): 9 s on 16 vCPUs (AMD EPYC).", "Together these used 4.5 vCPU-minutes."]}}